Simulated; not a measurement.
{"formula": "KMoO3(IO3)", "space_group": "P2_1/c", "property": "spin–orbit splittings at the band edges", "method": {"name": "r²SCAN with spin–orbit coupling", "program": "dft", "known_error": "In our tests on 11 semiconductors with no atom heavier than tellurium, r²SCAN's split-off energies were typically 5% under the measured ones (in Carrier and Wei, arXiv:cond-mat/0403409), while its gaps are usually too narrow, and its spin splittings have had only one test against measurement (Sakano et al., arXiv:1205.3005)."}, "notes": ["The bands, and so the gap, were made self-consistent with spin–orbit coupling, with no atom moved.", "The crystal has an inversion, which with time reversal keeps every level twofold, so no band's spins are split.", "The remaining notes are on the crystal's structure and ground state.", "In a wide-gap oxide of Ti, V, Nb, Ta, Mo or W, the gap in r²SCAN is typically 0 to 15% below the measured edge of absorption, by our tests."], "values": {"r²SCAN_gap_without_the_coupling_eV": 3.38, "r²SCAN_gap_with_the_coupling_eV": 3.36, "valence_top_at": "Γ", "conduction_bottom_at": "Γ", "valence_spin_splitting_meV": 0, "valence_spin_splitting_coefficient_α_eV_Å": 0, "conduction_spin_splitting_meV": 0, "conduction_spin_splitting_coefficient_α_eV_Å": 0}, "structure": {"cell": {"a": 7.536, "b": 7.497, "c": 10.77, "beta": 112.26}, "sites": [["K", "4e", 0.0847, 0.2302, 0.4259], ["Mo", "4e", 0.4889, 0.4984, 0.2199], ["I", "4e", 0.3092, 0.6756, 0.4552], ["O", "4e", 0.0651, 0.7145, 0.3519], ["O", "4e", 0.2703, 0.5473, 0.589], ["O", "4e", 0.268, 0.5693, 0.1011], ["O", "4e", 0.3487, 0.0259, 0.8678], ["O", "4e", 0.3555, 0.0505, 0.3566], ["O", "4e", 0.4717, 0.2421, 0.6981]], "relaxed_in": "r²SCAN", "starting_structure": "a calculated one from the Materials Project"}, "ground_state": {"method": "r²SCAN", "program": "dft", "energy_above_hull_meV_per_atom": 0, "magnetic_order": "none"}, "notes_on_the_results": {"notes": ["Without the coupling, neither edge is a threefold level that lies clear of the other bands, so no split-off energy is given."]}, "run_times": {"this_property": ["r²SCAN+SOC single point with band energies (36 atoms, 3×3×3 k-mesh, with a search for the band edges over many further k-points): 44 s on 16 vCPUs (AMD EPYC)."]}}